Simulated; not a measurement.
{"defect": "interstitial O", "place": "0.7 Å into the amorphous SiO₂ from interface 2, amorphous Al₂O₃ over amorphous SiO₂", "stack": "amorphous Al₂O₃ on amorphous SiO₂", "series": ["interstitial O in a stack of amorphous Al₂O₃ on amorphous SiO₂, by its depth at interface 2, amorphous Al₂O₃ over amorphous SiO₂"], "model": "The clean cell has 235 atoms and is 11.0 × 11.0 Å in the plane. It repeats 11 Å of amorphous Al₂O₃ and 13 Å of amorphous SiO₂, with no vacuum. The periodic stack has 11 Å of amorphous Al₂O₃ and 13 Å of amorphous SiO₂, with two abrupt interfaces and no hydrogen. Both glasses were melted and quenched together, with walls to keep their cations from mixing, on the learned potential NEP89, and then annealed on the learned potential PET-MAD, while a restraint kept the layers from polarising along the normal. This one was chosen from 8 that r²SCAN relaxed, by their energies, gaps, built-in fields and odd coordinations. r²SCAN aged it by keeping whichever of 140 local disturbances lowered it, and relaxed its atoms and its period at a fixed area. It is one model of many possible local structures.", "method": "Plane-wave PAW DFT in our DFT code, with waves that fade out about a cutoff of 510 eV and end at 561, the one k-point (¼, ¼, ¼) and 0.01 eV of Gaussian smearing. The meta-GGA r²SCAN and the screened hybrid HSE06 each relaxed all the atoms, at a fixed lattice. The learned potential PET-MAD, which knows no charge, relaxed 122 starts near this site and proposed 32 forms. Rough neutral single points, and then the relaxed states' orbitals, suggested which charges could be stable with the Fermi level between about -0.5 and 7.0 eV on HSE06's scale below. No charge past ±4 was tried, nor past ±2 in a cell that differs from the clean one only by an O atom or an added H. r²SCAN relaxed the likeliest forms, and some that were built by rule, with the charge +2, +1, 0, −1 or −2. In each charge that it held, it also relaxed any new form among the lowest two that another learned potential found from those forms and 32 or more distortions. That search had two rounds, whose starts and forms are counted together, repeats included. The second had more and other distortions, and handed up to twice as many forms to r²SCAN. HSE06 relaxed the lowest of them and further starts, with the charge +2, +1, 0, −1 or −2. Each charge's lowest state was then solved again, in every functional, with a free spin and a search for lower electronic states. A charge counts only if it stays at the defect. Its periodic images are removed by this study's own solution of Komsa and Pasquarello's model, with a Gaussian charge and a fitted dipole between layers of calculated permittivity, lined up at the far atoms. As a check, HSE06 relaxed each state again in a cell of twice the area, without that search. A layer's band edges are calculated apart, in the same functional on a k-mesh, and lined up by the potential at its inner atoms. They are the bulk material's, and lack a thin layer's confinement, though a monolayer's are those of the lone sheet. A crystal's have r²SCAN's shift from spin–orbit coupling, which nothing else has, and a glass's lie in the tails of its bands. No energy has vibrations or temperature.", "known_errors": "Against 10 measured levels of dangling bonds at Si and SiC under SiO₂, HSE06 was 0.58 eV off on average (28% of the gap). That failed our check, as it did no better between like cases than predicting no change. On Si its +1/0 levels were on average 0.31 eV too low (28%), and its 0/−1 levels 0.13 eV too high (12%). On SiC those of a C adatom over a second-layer C, which may not be the measured centre, were 2.01 eV too high (62%). Against 46 measured levels of main-group defects in bulk crystals, placed in the middle of such stacks' channels, HSE06 gave a value for 43, and was 0.13 eV off on average (7% of the gap). That missed our marks, but beat predicting no change between like cases. Against 24 measured levels of transition metals placed likewise, HSE06 was 0.18 eV off on average (13% of the gap). That passed our check. Against 9 measured levels in insulators, which are less surely assigned, HSE06 gave a value for 7, and was 0.54 eV off on average (8% of the insulator's calculated gap), mostly too low. That missed our marks, but beat predicting no change between like cases. Against 36 measured valence offsets at insulators, HSE06 was 0.73 eV off on average (36% of their size), mostly too low. That missed our marks, but beat predicting no change between like cases. HSE06's isotropic hyperfine couplings were a median of 22% from 9 measured ones. That missed our marks, but beat predicting no change between like cases. A 4×4 k-mesh moved r²SCAN's formation energies of seven defects by up to 0.03 eV (about 1%) in a stack on Si that is 12 Å wide, and a Si vacancy's by 0.18 eV (about 5%) in one of 11 Å. The search for forms had one round unless the method says two, and it can miss a lower one, above all in a glass. After one round, a harder search put some charge over 0.1 eV lower in r²SCAN in 18 of 70 random defects, by 0.55 eV on average (19% of those formation energies) and up to 1.3. After two, a third round did so in 8 of 50 others, by 0.47 eV on average (23% of those formation energies) and up to 1.0. A state with fewer than two unpaired electrons had our DFT code's light search for lower electronic states, and its standard one lowered none of 180 such states. In 139 defects, VASP's r²SCAN levels on the same structures differed by 0.02 eV on average (0.8% of the first layer's HSE06 gap).", "notes": ["In HSE06's charge −1 and −2 the added atom has displaced one of the stack's own, which leaves O190 as the interstitial. ", "In HSE06's charge +1 the added atom has pushed one of the stack's own over 2 Å away. The place given is the added atom's, and the trap may lie several Å from it.", "The defect may have further levels in its own layer's wider gap, since a charge whose orbital lies in the bands of amorphous Al₂O₃ can't be kept on it here.", "In charge −1 it lies 0.5 Å into the amorphous Al₂O₃ from interface 2, amorphous Al₂O₃ over amorphous SiO₂.", "In charge −2 it lies 0.5 Å into the amorphous Al₂O₃ from interface 2, amorphous Al₂O₃ over amorphous SiO₂."], "conventions": "Edges, levels and orbitals count from each functional's own valence edge of amorphous Al₂O₃, where that layer comes nearest to the defect. A formation energy has the Fermi level there, and exchanges atoms with O₂ molecules. Atoms keep their numbers in the clean stack. The near atoms' places count from the defect's centre, with z across the layers. Each is at its periodic image nearest that, so a bond may cross the cell's edge. An IAO charge is an atom's charge in our DFT code's intrinsic atomic orbitals. A distortion includes any shift of whole layers against each other, which so small a cell can exaggerate.", "band_edges_eV": {"HSE06": {"amorphous Al₂O₃": {"valence": 0.0, "conduction": 5.44}, "amorphous SiO₂": {"valence": -0.48, "conduction": 6.99}}, "HISS": {"amorphous Al₂O₃": {"valence": 0.0, "conduction": 6.51}, "amorphous SiO₂": {"valence": -0.54, "conduction": 8.0}}, "TASK": {"amorphous Al₂O₃": {"valence": 0.0, "conduction": 6.12}, "amorphous SiO₂": {"valence": -0.6, "conduction": 7.89}}, "r²SCAN": {"amorphous Al₂O₃": {"valence": 0.0, "conduction": 4.37}, "amorphous SiO₂": {"valence": -0.47, "conduction": 5.89}}}, "lowest held charges as the Fermi level rises through the gap of amorphous Al₂O₃": {"HSE06": ["+1", "0", "−1", "−2"], "HISS": ["+1", "0", "−1", "−2"], "TASK": ["0", "−1", "−2"], "r²SCAN": ["0", "−1", "−2"]}, "charge_transition_levels": [{"charges": "+1/0", "eV": {"HSE06": 0.3, "HISS": 0.98, "TASK": -1.31, "r²SCAN": -0.66}, "against amorphous Al₂O₃": {"in the gap": ["HSE06", "HISS"], "under the valence edge": ["TASK", "r²SCAN"]}, "in_HSE06": {"both_charges_can_be_the_lowest": true, "mass_weighted_distortion_angstrom_root_u": 14.3, "note": "The two charges differ in their bonds, so the distortion and any relaxation energy include that rebonding, which may have a barrier.", "from the edges of amorphous Al₂O₃, eV": {"over_valence": 0.3, "under_conduction": 5.13}, "from the edges of amorphous SiO₂, eV": {"over_valence": 0.79, "under_conduction": 6.68}, "at the fixed atoms of charge +1": {"vertical_level_eV": 2.71, "relaxation_energy_eV": 2.41}, "eV in a cell of twice the area": 0.29}}, {"charges": "0/−1", "eV": {"HSE06": 1.86, "HISS": 2.57, "TASK": 0.92, "r²SCAN": 0.78}, "against amorphous Al₂O₃": {"in the gap": ["HSE06", "HISS", "TASK", "r²SCAN"]}, "in_HSE06": {"both_charges_can_be_the_lowest": true, "mass_weighted_distortion_angstrom_root_u": 4.8, "note": "The two charges differ in their bonds, so the distortion and any relaxation energy include that rebonding, which may have a barrier.", "from the edges of amorphous Al₂O₃, eV": {"over_valence": 1.86, "under_conduction": 3.58}, "from the edges of amorphous SiO₂, eV": {"over_valence": 2.34, "under_conduction": 5.13}, "eV in a cell of twice the area": 1.81}}, {"charges": "−1/−2", "eV": {"HSE06": 2.12, "HISS": 2.67, "TASK": 1.35, "r²SCAN": 1.42}, "against amorphous Al₂O₃": {"in the gap": ["HSE06", "HISS", "TASK", "r²SCAN"]}, "in_HSE06": {"both_charges_can_be_the_lowest": true, "note": "The two charges differ in their bonds, so the distortion and any relaxation energy include that rebonding, which may have a barrier.", "from the edges of amorphous Al₂O₃, eV": {"over_valence": 2.12, "under_conduction": 3.31}, "from the edges of amorphous SiO₂, eV": {"over_valence": 2.61, "under_conduction": 4.86}, "at the fixed atoms of charge −1": {"vertical_level_eV": 4.24, "relaxation_energy_eV": 2.12}, "at the fixed atoms of charge −2": {"vertical_level_eV": 0.54, "relaxation_energy_eV": 1.59}, "eV in a cell of twice the area": 2.04}}], "U = E(q+1) + E(q−1) − 2E(q), in eV, by q": {"0": {"HSE06": 1.55, "HISS": 1.58, "TASK": 2.23, "r²SCAN": 1.44}, "−1": {"HSE06": 0.27, "HISS": 0.11, "TASK": 0.44, "r²SCAN": 0.63}}, "charge_states": [{"charge": "+1", "formation_energy_eV": {"HSE06": 0.91, "HISS": 0.32, "r²SCAN": 1.7}, "in_HSE06": {"net_spin_moment_mu_B": 1, "atoms": [{"atom": "O236", "bonds_angstrom": {"Si144": 1.585, "Al37": 1.75}, "bond_angles_degrees": [134.1], "iao_charge": -0.91}, {"atom": "O101", "bonds_angstrom": {"O84": 1.295, "Si144": 1.827}, "bond_angles_degrees": [96.9], "iao_charge": -0.16, "iao_charge_in_the_clean_stack": -0.93}, {"atom": "O84", "bonds_angstrom": {"O101": 1.295, "Al17": 1.82}, "bond_angles_degrees": [123.6], "iao_charge": -0.2, "iao_charge_in_the_clean_stack": -0.94}, {"atom": "Al37", "bonds_angstrom": {"O236": 1.75, "O99": 1.832, "O221": 1.838, "O100": 1.947, "O190": 2.061}, "iao_charge": 1.36, "iao_charge_in_the_clean_stack": 1.35}, {"atom": "O197", "bonds_angstrom": {"Si155": 1.627, "Al27": 1.722}, "bond_angles_degrees": [165.9], "iao_charge": -0.94, "iao_charge_in_the_clean_stack": -0.89}, {"atom": "Si144", "bonds_angstrom": {"O69": 1.561, "O236": 1.585, "O209": 1.605, "O101": 1.827}, "bond_angles_degrees": [96.7, 97.6, 104.3, 108.3, 115.6, 127.7], "iao_charge": 1.84, "iao_charge_in_the_clean_stack": 1.82}], "new_bonds_angstrom": {"Al3–O74": 2.08, "Al37–O190": 2.06, "Al37–O236": 1.75, "O84–O101": 1.3, "Si144–O236": 1.59}, "broken_bonds_angstrom": {"Al37–O101": 3.41, "Al37–O197": 3.27, "O84–Si144": 2.36}, "largest_move_of_a_host_atom_angstrom": {"within 5 Å": 2.58, "beyond": 0.66}, "hirshfeld_spins": {"O101": 0.47, "O84": 0.45}, "hyperfine_couplings_MHz": [{"atom": "O101", "isotope": "O-17", "isotropic": -47.7, "principal_values": [-228.6, 40.9, 44.7]}, {"atom": "O84", "isotope": "O-17", "isotropic": -46.2, "principal_values": [-218.2, 38.4, 41.2]}, {"atom": "O221", "isotope": "O-17", "isotropic": -5.7, "principal_values": [-13.2, -1.9, -1.9]}, {"atom": "Al17", "isotope": "Al-27", "isotropic": -10.9, "principal_values": [-12.1, -11.3, -9.2]}], "localised_orbitals": [{"eV": 1.38, "spin": "down", "filling": 0.0, "share_on_the_near_atoms": 0.96, "largest_shares": {"O101": 0.46, "O84": 0.44}}], "included_correction_for_periodic_images_eV": 0.15, "near_atoms_angstrom": {"O190": [0.4, -0.31, 0.39], "Si154": [-0.43, -0.13, -1.01], "O76": [-1.7, 0.74, -0.61], "Al3": [0.75, 0.84, 1.7], "O214": [0.45, 0.4, -2.26], "O209": [-0.81, -1.63, -1.51], "Al37": [2.07, -1.47, 0.72], "O90": [1.11, 2.44, 0.97], "O74": [-1.1, 1.73, 2.02], "O99": [2.46, 0.14, 1.5], "O84": [-0.4, -2.75, 0.77], "O236": [1.69, -2.32, -0.76], "Si144": [0.34, -2.75, -1.47], "O93": [0.7, 0.27, 3.39], "Si141": [1.13, 1.76, -2.82], "O101": [-0.36, -3.72, -0.09], "O221": [1.86, -2.42, 2.28], "Al17": [-1.27, -2.86, 2.37], "O100": [3.99, -1.68, 0.97], "O69": [0.16, -3.67, -2.72], "Al27": [2.48, -4.1, 2.62], "O197": [3.15, -4.53, 1.09], "Si155": [3.61, -5.3, -0.26]}}, "change of HSE06's formation energy in a cell of twice the area, eV": 0.07, "higher_forms_without_the_electronic_search": {"r²SCAN": [{"eV_higher": 0.22, "net_spin_moment_mu_B": 1, "new_bonds_angstrom": {"Al3–O74": 2.02, "Al37–O190": 2.06, "Al37–O236": 1.97, "O101–O236": 1.39}, "broken_bonds_angstrom": {"Al37–O197": 3.3}}]}}, {"charge": "0", "formation_energy_eV": {"HSE06": 1.22, "HISS": 1.3, "r²SCAN": 1.05}, "in_HSE06": {"net_spin_moment_mu_B": 0, "atoms": [{"atom": "O236", "bonds_angstrom": {"O190": 1.475, "Si154": 1.687, "Al3": 1.936}, "bond_angles_degrees": [64.7, 115.8, 159.4], "iao_charge": -0.47}, {"atom": "Al37", "bonds_angstrom": {"O101": 1.695, "O221": 1.772, "O99": 1.819, "O100": 1.836}, "bond_angles_degrees": [84.7, 94.4, 95.3, 122.3, 123.2, 126.3], "iao_charge": 1.38, "iao_charge_in_the_clean_stack": 1.35}, {"atom": "O197", "bonds_angstrom": {"Si155": 1.63, "Al27": 1.732}, "bond_angles_degrees": [158.3], "iao_charge": -0.94, "iao_charge_in_the_clean_stack": -0.89}, {"atom": "Si154", "bonds_angstrom": {"O209": 1.577, "O76": 1.594, "O214": 1.604, "O236": 1.687}, "bond_angles_degrees": [104.9, 105.4, 105.5, 109.9, 111.3, 118.7], "iao_charge": 1.85, "iao_charge_in_the_clean_stack": 1.82}, {"atom": "O190", "bonds_angstrom": {"O236": 1.475, "Al3": 1.865, "Al17": 2.08}, "bond_angles_degrees": [69.7, 143.2, 144.4], "iao_charge": -0.45, "iao_charge_in_the_clean_stack": -0.94}], "new_bonds_angstrom": {"Al3–O74": 2.04, "Al3–O236": 1.94, "Al17–O190": 2.08, "Si154–O236": 1.69, "O190–O236": 1.48}, "broken_bonds_angstrom": {"Al37–O197": 2.82, "Si154–O190": 2.68}, "largest_move_of_a_host_atom_angstrom": {"within 5 Å": 1.14, "beyond": 0.45}, "localised_orbitals": [{"eV": 5.82, "spin": "both", "filling": 0.0, "share_on_the_near_atoms": 0.82, "largest_shares": {"O190": 0.36, "O236": 0.33}}], "included_correction_for_periodic_images_eV": -0.01, "near_atoms_angstrom": {"O236": [0.0, 0.0, 0.0], "O190": [-0.35, -0.79, 1.2], "Si154": [-0.96, -0.27, -1.36], "Al3": [0.59, 0.75, 1.69], "O209": [-1.03, -1.83, -1.53], "O214": [-0.14, 0.38, -2.58], "O76": [-2.39, 0.34, -0.99], "O99": [2.27, -0.07, 1.4], "O101": [1.55, -2.21, -0.7], "O90": [1.11, 2.39, 1.05], "O74": [-1.14, 1.78, 1.99], "Al37": [2.28, -1.78, 0.77], "Si144": [0.13, -2.89, -1.04], "Al17": [-0.95, -2.68, 1.83], "O84": [-0.41, -3.46, 0.36], "Si141": [0.9, 1.54, -3.03], "O93": [0.7, 0.31, 3.43], "O221": [1.97, -2.51, 2.35], "O100": [4.1, -1.67, 0.99], "O197": [3.15, -4.45, 1.04], "Al27": [2.54, -4.17, 2.64], "Si155": [3.62, -5.29, -0.27]}}, "change of HSE06's formation energy in a cell of twice the area, eV": 0.05, "higher_forms_without_the_electronic_search": {"r²SCAN": [{"eV_higher": 0.26, "net_spin_moment_mu_B": 0, "new_bonds_angstrom": {"Al3–O74": 2.08, "Al17–O190": 2.25, "Si154–O236": 1.66, "O214–O236": 1.49}, "broken_bonds_angstrom": {"Al37–O197": 2.76, "Si154–O214": 2.54}}, {"eV_higher": 0.39, "net_spin_moment_mu_B": 0, "new_bonds_angstrom": {"Al37–O84": 2.08, "Al37–O236": 1.76, "O84–O101": 1.48, "Si144–O236": 1.61}, "broken_bonds_angstrom": {"Al37–O101": 2.96, "O84–Si144": 2.35}}, {"eV_higher": 0.5, "net_spin_moment_mu_B": 0, "new_bonds_angstrom": {"Al3–O74": 2.1, "Al37–O84": 2.23, "Al37–O190": 2.08, "Al37–O236": 1.76, "O84–O101": 1.47, "Si144–O236": 1.62}, "broken_bonds_angstrom": {"Al37–O101": 3.22, "Al37–O197": 3.18, "O84–Si144": 2.33}}, {"eV_higher": 0.61, "net_spin_moment_mu_B": 0, "new_bonds_angstrom": {"Al3–O74": 2.22, "Al3–O236": 1.73, "Al17–O190": 1.81, "O97–O190": 1.57, "Si154–O236": 1.58}, "broken_bonds_angstrom": {"Si154–O190": 3.26}}, {"eV_higher": 0.76, "net_spin_moment_mu_B": 0, "new_bonds_angstrom": {"Al27–O67": 2.24, "O101–O236": 1.47, "Si144–O236": 1.67}, "broken_bonds_angstrom": {"O101–Si144": 2.31}}, {"eV_higher": 0.81, "net_spin_moment_mu_B": 0, "new_bonds_angstrom": {"Al3–O74": 2.04, "Al37–O190": 2.1, "Al37–O236": 1.81, "O101–O236": 1.53}, "broken_bonds_angstrom": {"Al37–O197": 3.39}}, {"eV_higher": 0.86, "net_spin_moment_mu_B": 0, "new_bonds_angstrom": {"Al27–O67": 1.97, "Al48–O236": 1.85, "O220–O236": 1.48}, "broken_bonds_angstrom": {"Al48–O67": 2.84}}, {"eV_higher": 1.17, "net_spin_moment_mu_B": 0, "new_bonds_angstrom": {"Al37–O236": 1.84, "O101–Si139": 2.17, "O101–O236": 1.5, "Si144–O236": 1.68}, "broken_bonds_angstrom": {"O101–Si144": 2.93}}, {"eV_higher": 1.23, "net_spin_moment_mu_B": 0, "new_bonds_angstrom": {"Al37–O236": 1.73, "O101–O236": 1.44}, "broken_bonds_angstrom": {"Al37–O101": 2.77}}]}}, {"charge": "−1", "formation_energy_eV": {"HSE06": 3.08, "HISS": 3.87, "r²SCAN": 1.83}, "in_HSE06": {"net_spin_moment_mu_B": 1, "atoms": [{"atom": "O236", "bonds_angstrom": {"Si154": 1.614, "Al3": 1.832}, "bond_angles_degrees": [148.7], "iao_charge": -0.76}, {"atom": "O190", "bonds_angstrom": {"Al17": 1.893, "Al3": 1.905, "Al37": 2.061}, "bond_angles_degrees": [91.3, 109.8, 150.6], "iao_charge": -0.62, "iao_charge_in_the_clean_stack": -0.94}, {"atom": "Al37", "bonds_angstrom": {"O101": 1.71, "O221": 1.801, "O99": 1.804, "O100": 1.997, "O190": 2.061}, "iao_charge": 1.34, "iao_charge_in_the_clean_stack": 1.35}, {"atom": "O197", "bonds_angstrom": {"Si155": 1.621, "Al27": 1.719}, "bond_angles_degrees": [164.1], "iao_charge": -0.94, "iao_charge_in_the_clean_stack": -0.89}, {"atom": "Si154", "bonds_angstrom": {"O209": 1.59, "O76": 1.612, "O236": 1.614, "O214": 1.634}, "bond_angles_degrees": [106.0, 106.3, 106.9, 108.7, 113.8, 115.4], "iao_charge": 1.81, "iao_charge_in_the_clean_stack": 1.82}], "new_bonds_angstrom": {"Al3–O74": 2.09, "Al3–O236": 1.83, "Al17–O190": 1.89, "Al37–O190": 2.06, "Si154–O236": 1.61}, "broken_bonds_angstrom": {"Al37–O197": 3.15, "Si154–O190": 2.96}, "largest_move_of_a_host_atom_angstrom": {"within 5 Å": 1.38, "beyond": 0.38}, "hirshfeld_spins": {"O190": 0.53, "O236": 0.34}, "hyperfine_couplings_MHz": [{"atom": "O190", "isotope": "O-17", "isotropic": -82.0, "principal_values": [-274.7, 13.9, 14.9]}, {"atom": "O236", "isotope": "O-17", "isotropic": -45.6, "principal_values": [-172.8, 17.6, 18.4]}, {"atom": "O97", "isotope": "O-17", "isotropic": -17.6, "principal_values": [-35.1, -8.8, -8.8]}, {"atom": "Si154", "isotope": "Si-29", "isotropic": 13.9, "principal_values": [12.8, 13.8, 15.1]}], "localised_orbitals": [{"eV": 3.37, "spin": "down", "filling": 0.0, "share_on_the_near_atoms": 0.9, "largest_shares": {"O190": 0.51, "O236": 0.33}}], "included_correction_for_periodic_images_eV": 0.11, "near_atoms_angstrom": {"O236": [0.23, 0.37, -0.24], "Si154": [-0.8, -0.14, -1.37], "O190": [0.09, -1.13, 1.27], "Al3": [0.59, 0.69, 1.53], "O209": [-0.95, -1.72, -1.45], "O76": [-2.27, 0.43, -1.01], "O99": [2.35, 0.03, 1.39], "Al37": [2.03, -1.64, 0.8], "O214": [-0.19, 0.36, -2.8], "O74": [-1.16, 1.76, 1.95], "O90": [1.13, 2.42, 1.1], "O101": [1.59, -2.34, -0.7], "Si144": [0.11, -2.89, -1.05], "Al17": [-0.87, -2.67, 1.81], "O93": [0.68, 0.29, 3.36], "Si141": [0.84, 1.56, -3.09], "O84": [-0.49, -3.56, 0.3], "O221": [2.0, -2.51, 2.38], "O100": [4.02, -1.71, 0.99], "Al27": [2.58, -4.16, 2.64], "O197": [3.21, -4.55, 1.08], "Si155": [3.67, -5.33, -0.26]}}, "change of HSE06's formation energy in a cell of twice the area, eV": 0.0, "higher_forms_without_the_electronic_search": {"r²SCAN": [{"eV_higher": 1.51, "net_spin_moment_mu_B": 1, "new_bonds_angstrom": {"Al3–O74": 2.14, "Al37–O190": 2.08, "Al37–O236": 1.86, "Si153–O236": 1.86}, "broken_bonds_angstrom": {"Al37–O197": 3.39}}]}}, {"charge": "−2", "formation_energy_eV": {"HSE06": 5.2, "HISS": 6.54, "r²SCAN": 3.25}, "in_HSE06": {"net_spin_moment_mu_B": 0, "atoms": [{"atom": "O236", "bonds_angstrom": {"Si154": 1.573, "Al3": 1.79}, "bond_angles_degrees": [136.6], "iao_charge": -0.94}, {"atom": "Al37", "bonds_angstrom": {"O101": 1.725, "O99": 1.811, "O221": 1.811, "O190": 1.86, "O100": 2.146}, "iao_charge": 1.33, "iao_charge_in_the_clean_stack": 1.35}, {"atom": "O197", "bonds_angstrom": {"Si155": 1.619, "Al27": 1.718}, "bond_angles_degrees": [164.1], "iao_charge": -0.94, "iao_charge_in_the_clean_stack": -0.89}, {"atom": "Si154", "bonds_angstrom": {"O236": 1.573, "O209": 1.602, "O76": 1.629, "O214": 1.657}, "bond_angles_degrees": [102.8, 104.7, 104.8, 110.4, 113.0, 121.2], "iao_charge": 1.79, "iao_charge_in_the_clean_stack": 1.82}, {"atom": "O190", "bonds_angstrom": {"Al17": 1.776, "Al37": 1.86, "Al3": 1.924}, "bond_angles_degrees": [92.8, 114.4, 145.9], "iao_charge": -0.93, "iao_charge_in_the_clean_stack": -0.94}], "new_bonds_angstrom": {"Al3–O74": 2.22, "Al3–O236": 1.79, "Al17–O190": 1.78, "Al37–O190": 1.86, "O84–Si163": 1.98, "Si154–O236": 1.57}, "broken_bonds_angstrom": {"Al37–O197": 3.15, "Si154–O190": 2.99}, "largest_move_of_a_host_atom_angstrom": {"within 5 Å": 1.45, "beyond": 0.43}, "localised_orbitals": [{"eV": 0.9, "spin": "both", "filling": 1.0, "share_on_the_near_atoms": 0.68, "largest_shares": {"O236": 0.36, "O99": 0.1, "O93": 0.09, "O76": 0.06}}, {"eV": 1.45, "spin": "both", "filling": 1.0, "share_on_the_near_atoms": 0.82, "largest_shares": {"O190": 0.45, "O236": 0.3}}], "included_correction_for_periodic_images_eV": 0.49, "near_atoms_angstrom": {"O236": [0.2, 0.68, -0.36], "Si154": [-0.79, -0.06, -1.34], "Al3": [0.59, 0.62, 1.38], "O190": [0.16, -1.25, 1.23], "O209": [-0.89, -1.66, -1.37], "O76": [-2.33, 0.38, -1.03], "O99": [2.36, -0.02, 1.31], "Al37": [1.92, -1.71, 0.83], "O214": [-0.28, 0.36, -2.86], "O74": [-1.2, 1.82, 1.92], "O90": [1.18, 2.43, 1.19], "O101": [1.57, -2.55, -0.64], "Si144": [0.06, -2.92, -1.02], "Al17": [-0.83, -2.58, 1.85], "O93": [0.67, 0.3, 3.29], "Si141": [0.8, 1.52, -3.11], "O84": [-0.66, -3.65, 0.28], "O221": [2.01, -2.56, 2.43], "O100": [4.06, -1.76, 1.02], "Al27": [2.63, -4.19, 2.66], "O197": [3.23, -4.57, 1.09], "Si155": [3.72, -5.34, -0.24]}}, "change of HSE06's formation energy in a cell of twice the area, eV": -0.08, "higher_forms_without_the_electronic_search": {"r²SCAN": [{"eV_higher": 1.72, "net_spin_moment_mu_B": 0, "new_bonds_angstrom": {"Al12–O68": 1.95, "Al17–O101": 1.99, "Al37–O236": 1.77, "O84–Si163": 1.79, "Si139–O236": 1.89, "Si153–O236": 1.77}}]}}], "to_add_to_HSE06's_formation_energies_eV": {"with O from amorphous SiO₂ that is in equilibrium with the element Si": 4.29}, "HSE06's levels beyond that range, without the electronic search, eV": {"+2/+1": -1.12}, "charges_tried_and_not_held": {"r²SCAN": {"+2": "a hole lay in the stack's own filled states, wholly or in part"}}, "agreement_of_the_functionals": {"formation_energies_of_one_sign": "4 of 4"}, "run_times": ["r²SCAN relaxation in our DFT code, 37 runs (235 to 236 atoms): 40 to 1,085 s each on 16 vCPUs (AMD EPYC, AMD EPYC 9755, Intel Xeon, Intel Xeon 6975P-C).", "search of the defect's forms with the learned potential PET-MAD, 2 runs (236 atoms): 593 to 791 s each on 16 vCPUs (AMD EPYC).", "r²SCAN single point with a search for lower states in our DFT code, 5 runs (235 to 236 atoms): 67 to 342 s each on 16 vCPUs (AMD EPYC, Intel Xeon).", "r²SCAN rough single points on the proposed forms in our DFT code, 7 runs (236 atoms): 83 to 202 s each on 16 vCPUs (AMD EPYC 9755, Intel Xeon).", "relaxations with a learned potential, and not DFT, 8 runs (236 atoms): 11 to 32 s each on one shared H100.", "HSE06 relaxation in our DFT code, 2 runs (235 to 470 atoms): 16 to 18 s each on one H200.", "HSE06 single point with a search for lower states in our DFT code (235 atoms): 25 s on one H200.", "HSE06 relaxation in our DFT code, 5 runs (236 atoms): 232 to 1,130 s each on 16 vCPUs (AMD EPYC, Intel Xeon, Intel Xeon 6975P-C).", "HSE06 single point with a search for lower states in our DFT code, 8 runs (236 atoms): 839 to 3,753 s each on 16 vCPUs (AMD EPYC, Intel Xeon, Intel Xeon 6975P-C, Intel Xeon Platinum 8488C).", "HISS single point with a search for lower states in our DFT code, 4 runs (236 atoms): 1,115 to 1,737 s each on 16 vCPUs (Intel Xeon).", "HISS single point with a search for lower states in our DFT code (235 atoms): 36 s on one H200.", "TASK single point with a search for lower states in our DFT code, 5 runs (235 to 236 atoms): 71 to 301 s each on 16 vCPUs (AMD EPYC, Intel Xeon).", "HSE06 relaxation in our DFT code, 2 runs (471 atoms): 56 to 79 s each on one H100.", "HSE06 relaxation in our DFT code, 2 runs (471 atoms): 499 to 797 s each on 32 vCPUs (AMD EPYC, Intel Xeon)."]}